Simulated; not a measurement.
{"material": "ZrO2 with Si on 12.5% of the cation sites, with the dopants clustered on neighbouring sites, stress-free", "wanted": "its permittivity, stiffness and piezoelectric constants", "series": ["ZrO2 with 4 Si on cation sites, in a cell of 32 formula units, stress-free: the dopants' arrangement changes", "ZrO2 with 4 X on cation sites, in a cell of 32 formula units, with the dopants clustered on neighbouring sites, stress-free: the element X changes"], "method": "Plane-wave PAW DFT in our DFT code, at 0 K, in a neutral periodic cell of 32 formula units, Zr28Si4O64, with a smooth cutoff centred at 570 eV (510 in HSE06). Structures were searched with the learned potential PET-MAD, and relaxed on the forces of r²SCAN+rVV10. The search for the tetragonal phase leans against forms in which Hf and Zr lose their eighth bond, so such a form can lie lower. The cell's edges are relaxed and its angles held, but for the monoclinic one. Values in r²SCAN, PBEsol, LDA and HSE06 are each relaxed again in that functional, on its own lattice. Gaps are between the last filled and the first empty level on four k-points that include Γ, after a search for lower electronic states. Optical permittivities and Born charges are by perturbation theory, on k-points that our DFT code refines. The ions' harmonic response, the stiffness and the Berry phases are by finite differences on the k-point (¼, ¼, ¼), and in HSE06 on those four points.", "definitions": "Permittivities are relative and at fixed strain, stiffnesses are at fixed field, and piezoelectric constants are the proper ones. All are those of one domain, with no part from moving walls, hopping defects or a change of phase. Axes 1, 2 and 3 are x, y and z, which lie along or near each cell's a, b and c. In the polar phase a is the long axis, and c points along the polarisation as counted from the fluorite structure. The tetragonal phase has a cell like the fluorite's, and its fourfold axis is that of its largest shift, which is usually a. d33f is along c, with the plane across it clamped. A mean is a third of the trace. The effective polar frequency is that at which one vibration with all the Born charges' strength would give the ions' part of the permittivity. The shifts are means along axis 3, for a field or a strain along it, and linearity is tested only there. Coordinations are Hoppe's effective ones.", "known_errors": ["Mean errors of r²SCAN+rVV10 against measurements at room temperature, with marks that were set beforehand: monoclinic and polar fluorites' static permittivity, 17% on 4 values (mark 25%); bulk yttria-stabilised zirconia's static permittivity, 21% on 4 values (mark 20%) and 44% on 1 change with doping, which misses; doped tetragonal and cubic films' static permittivity, 41% on 6 values (mark 25%), which misses; yttria-stabilised zirconia's optical permittivity, 9% on 1 value (mark 10%).", "For HfO2 and its alloys alone, the sizes were off by these amounts: static permittivity −31 to +145% (8 values).", "For ZrO2 and its alloys alone, the sizes were off by these amounts: static permittivity −11 to +27% (6 values); optical permittivity +9% (1 value).", "Laboratories differ by up to about half on these permittivities. Stiffnesses, piezoelectric constants, strained films and uncompensated vacancies weren't checked against measurements.", "Against denser k-meshes, in one or two doped cells, the semilocal permittivities, stiffnesses and e33 moved by 0.2% at most, and the shears' e by under 2%, but the one k-point splits tetragonal HfO2's two equal principal values by up to 6%.", "In 16 polar cells VASP, along our DFT code's patterns of shifts, differed on average by 2.9% in the ions' part of ε33, 3.7% in e33 and 0.6% in C33.", "In 3 doped hafnias, the standard deviation between two or three quasi-random arrangements was 0 to 2% in the monoclinic phase's mean static permittivity, 1 to 5% in the polar one's, 18 to 39% in the tetragonal one's and 7 to 43% in e33.", "In 5 doped zirconias, the standard deviation between two or three quasi-random arrangements was 0 to 1% in the monoclinic phase's mean static permittivity, 1 to 10% in the polar one's, 2 to 7% in the tetragonal one's and 3 to 32% in e33."], "doubts": ["Some of these results are doubtful; see the notes after them."], "phases": {"polar orthorhombic (Pca2₁)": {"not_found": "It relaxed to a structure nearer to the tetragonal phase. It ended 0.34 Å rms from the pure tetragonal phase, with 6 atoms over 0.7 Å from its sites, and 16% of the way to the monoclinic phase."}, "tetragonal (P4₂/nmc)": {"mean_static_permittivity": {"r²SCAN+rVV10": 33.4, "r²SCAN": 34.1, "PBEsol": 36.2, "LDA": 30.0, "HSE06": 31.7}, "static_permittivity's_principal_values": {"r²SCAN+rVV10": [20.6, 35.8, 43.8], "r²SCAN": [20.6, 37.4, 44.2], "PBEsol": [22.2, 36.9, 49.5], "LDA": [22.2, 32.5, 35.4], "HSE06": [20.3, 34.4, 40.3]}, "mean_optical_permittivity": {"r²SCAN+rVV10": 4.89, "r²SCAN": 4.86, "PBEsol": 5.33, "LDA": 5.32, "HSE06": 4.53}, "Hill_bulk_and_shear_moduli_GPa": {"r²SCAN+rVV10": [184, 70]}, "gap_eV": {"r²SCAN+rVV10": 4.23, "r²SCAN": 4.24, "PBEsol": 3.69, "LDA": 3.69, "HSE06": 5.42}, "lattice_constants_A": {"r²SCAN+rVV10": [5.171, 5.043, 5.063], "r²SCAN": [5.197, 5.053, 5.076], "PBEsol": [5.155, 5.034, 5.055], "LDA": [5.096, 4.998, 5.015], "HSE06": [5.181, 5.039, 5.062]}, "share_of_Hf_and_Zr_with_eight_bonds_of_those_that_vacancies_allow": {"r²SCAN+rVV10": 0.68, "r²SCAN": 0.57, "PBEsol": 0.64, "LDA": 0.71, "HSE06": 0.57}, "what_explains_them_in_r²SCAN+rVV10": {"volume_per_cation_site_A3": 33.0, "density_g_per_cm3": 5.803, "by_element": {"Si": {"coordination": 4.6, "bond_A": 1.713, "bader_charge_e": 3.31, "mean_born_charge_e": 4.03, "shift_against_O_pm_per_MV_per_cm": 0.42}, "Zr": {"coordination": 6.6, "bond_A": 2.147, "bader_charge_e": 2.7, "mean_born_charge_e": 5.36, "shift_against_O_pm_per_MV_per_cm": 1.55}, "O": {"coordination": 2.9, "bond_A": 2.04, "bader_charge_e": -1.39, "mean_born_charge_e": -2.6}}, "largest_shear_stress_that_the_held_shape_leaves_GPa": 1.4, "anions'_mean_tetragonal_shift_along_a_b_c_A": [0.29, 0.03, 0.1], "effective_polar_frequency_per_cm": 256, "ions'_part_of_the_permittivity_33": {"linear": 36.2, "between fields of ±1 MV/cm": 36.0}}}, "monoclinic (P2₁/c)": {"mean_static_permittivity": {"r²SCAN+rVV10": 19.4, "r²SCAN": 19.7, "PBEsol": 20.0, "LDA": 18.9, "HSE06": 19.0}, "static_permittivity's_principal_values": {"r²SCAN+rVV10": [16.5, 18.6, 23.2], "r²SCAN": [16.8, 18.9, 23.4], "PBEsol": [17.2, 19.1, 23.7], "LDA": [16.3, 18.0, 22.4], "HSE06": [16.5, 18.3, 22.3]}, "mean_optical_permittivity": {"r²SCAN+rVV10": 4.65, "r²SCAN": 4.62, "PBEsol": 5.05, "LDA": 5.04, "HSE06": 4.32}, "Hill_bulk_and_shear_moduli_GPa": {"r²SCAN+rVV10": [173, 80]}, "gap_eV": {"r²SCAN+rVV10": 3.94, "r²SCAN": 3.95, "PBEsol": 3.38, "LDA": 3.35, "HSE06": 5.14}, "lattice_constants_A": {"r²SCAN+rVV10": [5.372, 5.093, 5.098], "r²SCAN": [5.387, 5.106, 5.116], "PBEsol": [5.357, 5.086, 5.106], "LDA": [5.312, 5.048, 5.061], "HSE06": [5.369, 5.097, 5.107]}, "what_explains_them_in_r²SCAN+rVV10": {"angles_deg": [90.0, 90.0, 97.6], "volume_per_cation_site_A3": 34.56, "density_g_per_cm3": 5.541, "by_element": {"Si": {"coordination": 5.0, "bond_A": 1.734, "bader_charge_e": 3.31, "mean_born_charge_e": 4.02, "shift_against_O_pm_per_MV_per_cm": 0.35}, "Zr": {"coordination": 6.4, "bond_A": 2.13, "bader_charge_e": 2.68, "mean_born_charge_e": 5.21, "shift_against_O_pm_per_MV_per_cm": 0.61}, "O": {"coordination": 2.9, "bond_A": 2.045, "bader_charge_e": -1.38, "mean_born_charge_e": -2.53}}, "largest_shear_stress_that_the_held_shape_leaves_GPa": 2.4, "effective_polar_frequency_per_cm": 345, "ions'_part_of_the_permittivity_33": {"linear": 14.8, "between fields of ±1 MV/cm": 14.8}}}}, "changes": {"from": "ZrO2 with Si on 12.5% of the cation sites, stress-free", "the tetragonal phase's mean static permittivity": {"r²SCAN+rVV10": 5.4, "r²SCAN": 5.6, "PBEsol": 6.2, "LDA": 2.7, "HSE06": 4.3, "methods_agree_on_the_sign": "yes", "note": "In at least one method the other case's tetragonal cell is far from its pure phase."}, "the monoclinic phase's mean static permittivity": {"r²SCAN+rVV10": -2.3, "r²SCAN": -2.1, "PBEsol": -1.1, "LDA": -0.8, "HSE06": -2.2, "methods_agree_on_the_sign": "yes", "note": "In at least one method the other case's monoclinic cell is far from its pure phase."}}, "r²SCAN+rVV10_structure_of_the_tetragonal_phase": {"cell_A": [[10.342, 0.0, 0.0], [0.0, 10.085, 0.0], [0.0, 0.0, 10.125]], "fractional_positions": {"Si": "0.9699 0.9662 0.9663; 0.9857 0.2631 0.2732; 0.2882 0.0014 0.2505; 0.2409 0.2116 0.0414", "Zr": "0.9845 0.0147 0.5069; 0.0212 0.2236 0.7876; 0.0004 0.4839 0.0133; 0.9927 0.5172 0.4886; 0.0143 0.7805 0.2222; 0.0220 0.7235 0.7479; 0.2614 0.9983 0.7697; 0.2333 0.2451 0.5146; 0.2407 0.4918 0.2575; 0.2670 0.5018 0.7351; 0.2503 0.7410 0.9952; 0.2370 0.7716 0.4782; 0.5126 0.0055 0.0052; 0.4921 0.0079 0.5019; 0.4944 0.2543 0.2445; 0.5082 0.2664 0.7431; 0.5077 0.5071 0.9823; 0.4961 0.5064 0.4877; 0.4889 0.7487 0.2398; 0.4991 0.7536 0.7426; 0.7569 0.0095 0.2518; 0.7468 0.0090 0.7457; 0.7523 0.2565 0.0018; 0.7440 0.2652 0.5004; 0.7450 0.5123 0.2467; 0.7593 0.5086 0.7392; 0.7549 0.7478 0.9942; 0.7472 0.7610 0.4922", "O": "0.1914 0.1015 0.1511; 0.0633 0.1787 0.3897; 0.1410 0.1006 0.6297; 0.0879 0.0495 0.8814; 0.0707 0.3772 0.1911; 0.1579 0.4127 0.4272; 0.1333 0.3509 0.6826; 0.1306 0.2968 0.9588; 0.1449 0.6121 0.1107; 0.0967 0.6495 0.3559; 0.1459 0.6130 0.6073; 0.1146 0.5747 0.8617; 0.0808 0.8633 0.0469; 0.1634 0.9088 0.3254; 0.0782 0.8501 0.5795; 0.1835 0.8189 0.8183; 0.4263 0.0741 0.1781; 0.3190 0.1119 0.3874; 0.3912 0.1253 0.6524; 0.3330 0.1289 0.9310; 0.3243 0.3255 0.1242; 0.3950 0.3876 0.3543; 0.3691 0.3738 0.6031; 0.3981 0.3884 0.8579; 0.3933 0.6066 0.1233; 0.3472 0.6318 0.3726; 0.3974 0.6242 0.6245; 0.3683 0.6335 0.8711; 0.3299 0.8644 0.1342; 0.3957 0.8848 0.3651; 0.3448 0.8786 0.6165; 0.4101 0.8898 0.8739; 0.6537 0.1290 0.1255; 0.5812 0.1492 0.3900; 0.6441 0.1404 0.6303; 0.6014 0.1376 0.8781; 0.5887 0.3729 0.1146; 0.6431 0.3890 0.3710; 0.6110 0.3912 0.6223; 0.6537 0.3845 0.8696; 0.6426 0.6252 0.1124; 0.6000 0.6385 0.3645; 0.6454 0.6384 0.6175; 0.6165 0.6361 0.8656; 0.6082 0.8707 0.1282; 0.6439 0.8953 0.3817; 0.5951 0.8923 0.6345; 0.6588 0.8874 0.8831; 0.8996 0.1700 0.1758; 0.8234 0.1063 0.4133; 0.8949 0.1368 0.6558; 0.8628 0.0986 0.9170; 0.8325 0.4113 0.0978; 0.8912 0.3659 0.3586; 0.8612 0.3976 0.6040; 0.9015 0.3607 0.8665; 0.8939 0.6493 0.1292; 0.8459 0.6166 0.3843; 0.8921 0.6421 0.6233; 0.8682 0.6150 0.8797; 0.8622 0.9155 0.0928; 0.8992 0.8777 0.3517; 0.8361 0.9015 0.6025; 0.9096 0.8646 0.8524"}}, "notes_on_the_results": {"doubts": ["In every method the tetragonal cell has distorted with the cell's own period, and only 57 to 71% of the Hf and Zr that could have eight bonds keep them. That can halve its permittivity.", "In r²SCAN+rVV10 and r²SCAN the monoclinic cell lies 26 to 28% of the way from the pure phase to the tetragonal phase, so its permittivity can be far from an undistorted one's."]}, "run_times": ["one phase's search with PET-MAD, and its r²SCAN+rVV10 relaxations in our DFT code, 6 runs (96 atoms): 268 to 885 s each on 8 vCPUs (AMD EPYC, Intel Xeon).", "r²SCAN+rVV10 relaxations and responses to fields and strains, for 2 phases, in our DFT code (96 atoms): 1,194 s on 16 vCPUs (AMD EPYC).", "the phases relaxed again in r²SCAN, in our DFT code, with steps from PET-MAD (96 atoms): 2,030 s on 8 vCPUs (Intel Xeon).", "r²SCAN relaxations and responses to fields and strains, for 2 phases, in our DFT code (96 atoms): 984 s on 16 vCPUs (Intel Xeon 6975P-C).", "the phases relaxed again in PBEsol, in our DFT code, with steps from PET-MAD (96 atoms): 218 s on 8 vCPUs (Intel Xeon).", "PBEsol relaxations and responses to fields and strains, for 2 phases, in our DFT code (96 atoms): 1,946 s on 16 vCPUs (Intel Xeon).", "the phases relaxed again in LDA, in our DFT code, with steps from PET-MAD (96 atoms): 170 s on 8 vCPUs (Intel Xeon).", "LDA relaxations and responses to fields and strains, for 2 phases, in our DFT code (96 atoms): 412 s on 16 vCPUs (AMD EPYC).", "HSE06 relaxations and responses to fields and strains, for 2 phases, in our DFT code (96 atoms): 162 s on one H100."]}